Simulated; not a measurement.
{"formula": "Sc2Pd3Ag4", "space_group": "C2/m", "property": "optical response and colour of a metal", "method": {"name": "r²SCAN", "program": "dft", "known_error": "In our tests on 21 metals, its reflectance near 633 nm missed the measured one by 4 percentage points in the median, but by 19 to 28 in copper, TiN and AuAl₂, and in an earlier test by 38 in VN."}, "notes": ["The spectrum is that of independent particles, without local fields or spin–orbit coupling. The free electrons' damping isn't calculated, but taken as 0.1 eV. The transitions between bands are smeared by 0.1 eV, and their lifetimes, which would smooth peaks and dips, are left out.", "A reflectance is a flat surface's at normal incidence, and the colour is that of its mirror reflection in daylight. They and ε are means over polarisations. The film is free-standing and has that mean ε, and the sunlight is AM1.5G. The sphere is far smaller than the wavelength, and a value for a range is a mean over photon energy. The dip is the lowest clear local minimum from 390 to 750 nm, and its place is only rough.", "r²SCAN puts the filled d bands of Ag too high, so any transitions from them begin too low, in a true metal by some tenths of an eV.", "The lowest plasmon is taken as the first energy at which ε₁ rises through zero with an ε₂ under 2, or under 5 if that zero is sharp. The strongest peak of energy loss can lie far higher. Over 8 eV ε₁ often grazes zero, so the plasmon can be many eV wide, and another zero could have counted. Its energy hasn't been tested against measurement."], "structure": {"cell": {"a": 9.55, "b": 4.019, "c": 8.655, "beta": 113.55}, "sites": [["Sc", "4i", 0.3307, 0, 0.7656], ["Pd", "2a", 0, 0, 0], ["Pd", "4i", 0.3313, 0, 0.4404], ["Ag", "4i", 0.0005, 0, 0.336], ["Ag", "4i", 0.3339, 0, 0.1089]], "relaxed_in": "r²SCAN", "starting_structure": "a calculated one from the Alexandria database"}, "values": {"unscreened_plasma_energy_of_free_electrons_eV": 4.36, "least_unscreened_plasma_energy_over_polarisations_eV": 4.18, "polarisation_of_plasmon_and_onset": "none, as they are those of the mean ε", "lowest_plasmon_eV": 9.16, "interband_onset_eV": null, "reflectance_percent": {"450 nm": 47, "550 nm": 45, "633 nm": 46, "650 nm": 45}, "permittivity_at_633_nm": {"ε1": 4.1, "ε2": 15}, "dip_in_reflectance": {"wavelength_nm": 720, "reflectance_percent": 43}, "interband_ε2": {"0.5 eV": 61, "0.75 eV": 32, "1 eV": 25, "1.25 eV": 18, "1.5 eV": 12, "2 eV": 15, "3 eV": 17, "5 eV": 5.9}, "colour_CIELAB": {"L*": 73, "a*": 1, "b*": -2, "C*": 2}, "sunlight_absorbed_by_an_opaque_piece_percent": 45, "daylight_through_a_10_nm_film_percent": 29, "width_of_hyperbolic_range_eV": 0.0, "absorption_of_a_small_sphere_in_water_um2_per_um3": {"400 to 700 nm": 14, "700 to 1350 nm": 8.3}, "mean_interband_ε2_from_800_to_2500_nm": 26}, "ground_state": {"method": "r²SCAN", "program": "dft", "energy_above_hull_meV_per_atom": 59, "magnetic_order": "none"}, "notes_on_the_results": {"notes": ["The free electrons' plasma energy is 4.36 eV (4.5 along b, 4.4 at 51° from c and 4.2 at 27° from a). The mean ε₁ first rises through zero at 1.59 eV, but with an ε₂ of 12 that is too damped to count as a plasmon. The lowest zero that is sharp, or has little loss, is the plasmon at 9.16 eV.", "Up to 8 eV, the mean ε₂ of the transitions between bands has a local peak of 17 at 3.2 eV. It is already over 1 at 0.3 eV, the lowest energy that is looked at, so no onset is given. A clear window, in which it stays under 1 just above the plasmon, is looked for only where the plasmon lies under 5 eV.", "At 633 nm, depending on the polarisation, the reflectance runs from 42 to 50%, a contrast of 8 points.", "Between 0.5 and 5 eV, a small sphere of it in water absorbs with its most prominent peak at 1.56 eV, where its cross-section for each volume is 12 μm² per μm³ and ε is 1.1 + 11i for the polarisation that absorbs most. By 5 eV that cross-section has risen further, to 89. The sphere's plasmon needs ε₁ near −3.5 and a small ε₂.", "From 1.51 eV to 1.73 eV, ε₁ is negative for one polarisation and positive for another, and that is the widest of several such stretches. But to count as hyperbolic it has to be larger in size than ε₂ in both, and no such range is 0.05 eV wide. Within that stretch it comes nearest at 1.61 eV, where ε is −3.3 + 13i at 37° from c and 2.5 + 10i at 13° from a."]}, "run_times": {"this_property": ["r²SCAN single point with independent-particle optics (9 atoms, 480 k-points, 240-point k-mesh for the optics, 149 bands, k·p interpolation between the k-points): 61 s on 16 vCPUs (Intel Xeon)."]}}